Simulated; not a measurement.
{"film": "amorphous InGaZnO₄ (cooled at 3 K/ps)", "defect": "one H in an oxygen vacancy", "series": "Single H atoms in oxygen vacancies in amorphous InGaZnO₄ (cooled at 3 K/ps), from site to site", "method": "Plane-wave PAW DFT in our DFT code, at the one k-point (¼, ¼, ¼) and at the film's own fixed lattice. r²SCAN found the structures, with the middle of a smooth cutoff at 330 eV in the searches and then at 540 eV. HSE06, DD-PBE0 and HISS are single points at those structures, at 510 eV. DD-PBE0 has 1/ε∞ = 0.275 of exact exchange, by the film's calculated ε∞, and HISS is a double range-separated hybrid. An even number of electrons was relaxed without spin, and then tested for a lower magnetic state in r²SCAN, but in the hybrids only at saddles with a narrow gap. \"HSE06, relaxed\" is no single point, but has each structure converged again in HSE06. At each charge DFT relaxed starting structures about the site, and for a full shell that stayed there a learned potential proposed more. The lowest form at the site was taken, which needn't be the lowest in the cell. Where hops were searched, it then settled, step by step, into any lower minimum that it reaches with its electrons kept, either over less than 0.2 eV or, if that minimum is no hop away, by a way no higher than its lowest hop. Values are for the settled form unless they say otherwise. Only forms with the H on metal were searched, and a hydroxyl beside trapped electrons may lie lower. Further electrons count as the defect's if a metal within 4.2 Å of the H has a good share of them, so their trap may be a new bond beside it. Some starts at −1 moved metals or an O by 1 to 3 Å to make room for one, and how fast such a form arises is unknown. The learned potential followed up only the first round of those starts, and only where that gave a new or lower form. A formation energy has the Fermi level at the conduction edge, counts O from ½O₂ and H from ½H₂ at rest, and has Kumagai and Oba's correction for a charge's images. A level (q/q′) is the Fermi level at which those charges tie. Levels are counted from the same method's conduction edge in the perfect cell, with its atoms at rest, so a negative one is in the gap and a positive one in the band. That edge is at Γ, from a 2×2×2 mesh. Electrons that spread over more than a quarter of the atoms are the band's, and give no value. Atoms' shares and charges, lengths and harmonic wavenumbers are r²SCAN's. A free energy adds the ideal gas and three modes for each atom that comes or goes, and no other change in the film's vibrations or edges. To see whether the glass itself had relaxed, each full shell's form was undone, with any missing O put back in the best of up to 25 holes. A form one hop away wasn't, and may include such a gain. It's the end of one of the lowest few hops, and others may end lower. In, Ga and Zn count as bonded to O within 2.65, 2.35 and 2.5 Å, and to H within 2.45, 2.2 and 2.25. A bond to O is broken or made if it passes that by 0.15 Å on both sides. Coordinates are in Å from the O, the vacant site, the H or the middle of two H.", "film's_making": "The film is modelled by 8 cubic, periodic and stoichiometric cells of 168 atoms, with no surface and no hydrogen of their own. A learned potential cooled each from a melt, at 3 K/ps from 1,900 to 700 K, at no pressure. r²SCAN relaxed the cells to zero pressure, though a cube keeps a shear stress of about 1 GPa, and aged them: it put a vacancy (neutral, and +2) or a proton at each O, or a hydride beside each metal atom, relaxed, undid that and relaxed again, and kept any form that was over 0.04 eV lower with no O–O or metal–metal bond. A wider search can still find lower ones. A sputtered or ALD film isn't made so, and its structure may differ.", "known_errors": "At 34 sites r²SCAN's search was repeated with twice the effort and another seed. Of their 60 forms, 49 kept their energy within 0.05 eV. Seven came out lower, by up to 0.4 eV (about 30% of r²SCAN's gap), and four higher, by up to 0.75. Forms in five compositions were relaxed again in cells eight times as large, in r²SCAN at the lower cutoff and with no new search. Some bare vacancies then gave their electrons to the band, and fell by 0.4 to 1.5 eV (30% of r²SCAN's gap or more), so the small cell can hold forms that a film wouldn't. They were all three neutral ones whose filled level lay within 0.3 eV of the conduction edge, three of 13 from there to 0.7, and seven of nine at +1 within 0.6, but none of 13 deeper forms. With electrons kept at the defect, 39 levels moved by 0.05 eV (root mean square; 4% of that gap), and 81 formation energies by 0.06, but 20 others, in which more than five atoms move over 0.5 Å, by 0.18 (15%). At the same structures, 16 r²SCAN levels differed in VASP by 0.04 eV, and 40 formation energies by 0.07 (root mean squares; 3 and 5% of the gap). From each method's conduction edge, 29 levels lay on average 0.57 eV higher in r²SCAN than in the RPA with G₀W₀'s edge, and 0.40 higher in HSE06 (19 and 14% of G₀W₀'s gap). DD-PBE0's and HISS's differed from the RPA's by 2 and 5% of it (root mean squares), though their gaps are 17% wider. Those tests were made before starts that rearrange the film were added at −1. With about twice the starts, that form's energy then stayed within 0.05 eV at 11 of 16 sites, fell at two, by up to 0.7 eV (about half of r²SCAN's gap), and rose at three, by up to 0.5. In cells eight times as large, 20 forms with two electrons trapped beside one H were relaxed again too. Five of the nine whose filled level lay over r²SCAN's conduction edge or within 0.3 eV of it gave them to the band, but none of 11 deeper ones. With their electrons kept, their levels moved by 0.05 eV (root mean square; 3% of r²SCAN's gap). ", "lab_check": "We found no measured thermodynamic level or formation energy of this defect in an amorphous film, so those and their trends with composition are unchecked. In crystalline ZnO, r²SCAN makes H on an O site a shallow donor, as is observed. Five of hydrogen's harmonic wavenumbers in crystalline ZnO and In₂O₃ were 5.3% from measured ones in r²SCAN (root mean square, with the stretches' anharmonicity taken out), which just misses our bar of 5%. This defect's two were 8% low and 5% high. HSE06's gap of amorphous InGaZnO₄ is 21% under measured ones, and DD-PBE0's and HISS's are 8 to 9% over.", "cell": {"atoms": "In24 Ga24 Zn24 O96", "side_Å": 12.88, "film's_density_g/cm³": 5.88}, "site": "cell 5, site 127 (In2Zn), an O that was chosen at random, apart from its cell's others", "that_O_in_the_perfect_film": {"its_metals_(and_how_many_O_each_has)": "Zn at 1.87 Å (4 O), In at 2.04 Å (6 O), In at 2.04 Å (5 O)", "Bader_charge_e": -1.24, "electron's_potential_energy_over_the_mean_at_O_eV": 0.43, "atoms_within_3.5_Å_xyz": "O 0.00 0.00 0.00; Zn -1.71 0.72 0.20; In 0.85 -0.84 -1.65; In 0.38 -1.30 1.53; O 0.99 -2.63 -0.13; O 0.89 0.54 2.78; O -1.83 1.01 2.12; O 0.30 0.79 -2.94; O -1.33 -1.87 -2.03; O -0.20 2.95 0.97; O -1.94 2.19 -1.30; O -1.48 -2.15 1.86; O 2.97 -0.43 -1.29; O 2.61 1.89 0.59; Ga -0.29 2.00 2.61"}, "cell's_gap_eV": {"r²SCAN": 1.35, "HSE06": 2.49, "DD-PBE0": 3.43, "HISS": 3.4, "HSE06, relaxed": 2.57}, "calculated_static_permittivity_in_the_correction": 12.8, "charges": [{"charge": "+1", "starting_structures": "26", "hydrogen_is": "H on metal", "hydrogen": [{"nearest_O_Å": 2.658, "its_metals": "Zn at 1.74 Å (3 O), In at 2.07 Å (4 O), In at 2.09 Å (5 O)", "Bader_charge_e": -0.47}], "from_the_chosen_site_Å": 0.17, "film's_change": {"furthest_move": "In by 0.81 Å", "move_over_0.5_Å": "1 In", "bonds_broken": "1 In–O", "bonds_made": "1 In–O"}, "atoms_within_3.5_Å_xyz": "H 0.00 0.00 0.00; Zn -1.51 0.82 0.24; In 0.51 -1.18 1.62; In 1.06 -0.81 -1.62; O 1.13 -2.41 -0.08; O -1.49 0.95 2.14; O -1.10 -1.77 -1.98; O 0.53 0.91 -2.73; O 1.11 0.58 2.75; O -1.69 2.24 -1.21; O -1.30 -2.09 1.88; O 0.01 2.98 0.99; Zn -2.83 -1.11 -1.45; Ga -0.05 2.08 2.66; O 3.11 -0.31 -1.30; O 2.73 1.93 0.61; O -3.42 0.39 -0.09", "H's_wavenumbers_cm⁻¹": [1267, 957, 654], "formation_energy_eV": {"r²SCAN": 3.05, "HSE06": 3.12, "DD-PBE0": 3.54, "HISS": 3.72, "HSE06, relaxed": 3.17}, "of_which_the_images'_correction_in_r²SCAN_eV": 0.13, "a_lower_form_one_hop_away": {"hop": "from H on metal to a hydroxyl", "barrier_in_r²SCAN_eV": 1.34, "formation_energy_eV": {"r²SCAN": 2.91, "HSE06": 2.9, "DD-PBE0": 3.36, "HISS": 3.77, "HSE06, relaxed": 2.94}}, "to_add_for_a_free_energy_eV": {"for its O, against 0.2 bar of O₂": {"100 °C": -0.4}, "for its H, against 0.05 bar of H₂": {"100 °C": 0.29, "250 °C": 0.41}, "note": "Those two gases can't be in equilibrium together. In H₂, water sets a far lower potential for O, which wasn't calculated."}}, {"charge": "0", "starting_structures": "10, of which 8 gave electrons to the conduction band", "hydrogen_is": "H on metal", "hydrogen": [{"nearest_O_Å": 2.192, "its_metals": "Zn at 1.57 Å (3 O), Zn at 1.80 Å (3 O)", "Bader_charge_e": -0.43}], "trapped_electrons": {"of_the_highest_filled_level": "In with 4 O has 20% (and gains 0.35 e), In with 5 O has 11% (and gains 0.21 e)", "closest_of_those_metals": "In–In at 3.17 Å, against 3.25 in the perfect film"}, "from_the_chosen_site_Å": 1.66, "film's_change": {"furthest_move": "O by 0.53 Å", "move_over_0.5_Å": "1 O"}, "trapped_electrons'_Kohn–Sham_level_eV": {"r²SCAN": 0.04, "HSE06": -0.43, "DD-PBE0": -1.25, "HISS": -0.89, "HSE06, relaxed": -0.54}, "formation_energy_eV": {"r²SCAN": 4.29, "HSE06": 4.23, "DD-PBE0": 4.28, "HISS": 4.61, "HSE06, relaxed": 4.23}}, {"charge": "−1", "starting_structures": "64, of which 34 gave electrons to the conduction band, 2 went to another place or bonding and 1 trapped their charge elsewhere in the film", "hydrogen_is": "H on metal", "hydrogen": [{"nearest_O_Å": 2.25, "its_metals": "Zn at 1.56 Å (3 O), Zn at 1.65 Å (3 O)", "Bader_charge_e": -0.43}], "trapped_electrons": {"of_the_highest_filled_level": "In with 4 O has 19% (and gains 0.58 e), In with 5 O has 16% (and gains 0.48 e)", "closest_of_those_metals": "In–In at 2.86 Å, against 3.25 in the perfect film"}, "from_the_chosen_site_Å": 1.91, "film's_change": {"furthest_move": "O by 0.63 Å", "move_over_0.5_Å": "1 O", "bonds_broken": "1 Zn–O"}, "atoms_within_3.5_Å_xyz": "H 0.00 0.00 0.00; Zn -0.33 1.40 0.62; Zn -1.16 -0.61 -1.02; O 0.49 -1.30 -1.77; O 0.37 -1.45 2.25; O -2.33 1.39 0.46; In 2.15 -0.44 1.69; O -2.12 -1.79 0.44; In 2.60 -0.13 -1.11; O -0.01 1.67 2.46; O -0.26 2.86 -0.85; Ga -0.80 -2.64 1.40; Zn -2.02 2.13 -1.45; O 2.74 -2.09 0.24; O -2.91 -0.51 -1.80", "H's_wavenumbers_cm⁻¹": [1896, 1181, 429], "trapped_electrons'_Kohn–Sham_level_eV": {"r²SCAN": 0.06, "HSE06": -0.46, "DD-PBE0": -1.28, "HISS": -0.9, "HSE06, relaxed": -0.62}, "formation_energy_eV": {"r²SCAN": 4.65, "HSE06": 4.32, "DD-PBE0": 3.97, "HISS": 4.36, "HSE06, relaxed": 4.27}, "of_which_the_images'_correction_in_r²SCAN_eV": 0.09, "to_add_for_a_free_energy_eV": {"for its O, against 0.2 bar of O₂": {"100 °C": -0.4}, "for its H, against 0.05 bar of H₂": {"100 °C": 0.33}, "note": "Those two gases can't be in equilibrium together. In H₂, water sets a far lower potential for O, which wasn't calculated."}}], "level_(+1/−1)_from_the_conduction_edge_eV": {"r²SCAN": 0.8, "HSE06": 0.6, "DD-PBE0": 0.22, "HISS": 0.32, "HSE06, relaxed": 0.55}, "that_level_with_the_lower_forms_one_hop_away_eV": {"r²SCAN": 0.87, "HSE06": 0.71, "DD-PBE0": 0.31, "HISS": 0.29, "HSE06, relaxed": 0.66}, "stable_charge_at_the_conduction_edge,_before_any_hop": {"r²SCAN": "+1", "HSE06": "+1", "DD-PBE0": "+1", "HISS": "+1", "HSE06, relaxed": "+1"}, "those_methods_agree_on_it": true, "formation_energy_of_this_site's_vacancy_with_no_H,_before_any_settling_elsewhere,_by_charge_eV": {"+2": {"r²SCAN": 3.91, "HSE06": 4.13, "DD-PBE0": 4.97, "HISS": 5.16, "HSE06, relaxed": 4.19}, "0": {"r²SCAN": 3.39, "HSE06": 3.2, "DD-PBE0": 3.26, "HISS": 3.68, "HSE06, relaxed": 3.2}}, "energy_of_filling_it_from_H₂,_for_each_H,_with_electrons_at_the_conduction_edge_eV": {"from charge 0 to +1": {"r²SCAN": -0.34, "HSE06": -0.08, "DD-PBE0": 0.28, "HISS": 0.04, "HSE06, relaxed": -0.03}, "from charge +2 to +1": {"r²SCAN": -0.86, "HSE06": -1.01, "DD-PBE0": -1.43, "HISS": -1.44, "HSE06, relaxed": -1.02}}, "notes": ["At charge 0, in r²SCAN, HSE06 and relaxed HSE06, the highest filled level lies over the conduction edge or within 0.6 eV of it, so in a larger cell the band may take its electrons.", "At charge −1, in r²SCAN, the highest filled level lies over the conduction edge or within 0.3 eV of it, so in a larger cell the band may take its electrons."], "note_on_the_runs": "A run of rough relaxations has up to four, with the time of all and the steps of the longest.", "run_times": ["rough r²SCAN relaxations of a search, in our DFT code, 14 runs (168 atoms): 42 to 286 s each on 8 vCPUs (AMD EPYC, Intel Xeon).", "relaxations with a learned potential, and not DFT, 2 runs (168 atoms): 6 to 8 s each on one shared H100.", "rough r²SCAN relaxations of a search, in our DFT code, 33 runs (168 atoms): 114 to 2,792 s each on 4 vCPUs (AMD EPYC, Intel Xeon).", "r²SCAN relaxation and single point, in our DFT code, 5 runs (168 atoms): 228 to 292 s each on 8 vCPUs (AMD EPYC, Intel Xeon).", "single points in HSE06, DD-PBE0, HISS, with the search for lower states, in our DFT code, 2 runs (168 atoms): 37 to 40 s each on one H200.", "HSE06 relaxation and single point, in our DFT code, 2 runs (168 atoms): 23 to 27 s each on one H200.", "r²SCAN force constants by finite differences, in our DFT code, 3 runs (168 atoms): 189 to 241 s each on 8 vCPUs (AMD EPYC).", "single points in HSE06, DD-PBE0, HISS, with the search for lower states, in our DFT code, 2 runs (168 atoms): 52 to 160 s each on one H100.", "HSE06 relaxation and single point, in our DFT code, 2 runs (168 atoms): 36 to 57 s each on one H100.", "the molecule O₂ in each method, in our DFT code (2 atoms): 256 s on 8 vCPUs (AMD EPYC).", "the molecule H₂ in each method, in our DFT code (2 atoms): 149 s on 8 vCPUs (AMD EPYC).", "single points in r²SCAN, HSE06, DD-PBE0, HISS, with the search for lower states, in our DFT code (168 atoms): 118 s on one H200.", "single points in HSE06, with the search for lower states, in our DFT code (168 atoms): 39 s on one H200."]}